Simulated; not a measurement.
{"formula": "CaLaON", "space_group": "Pbcm", "property": "band gap", "method": {"name": "HSE06, without phonons or spin–orbit coupling, but for the values that name the coupling", "program": "dft", "known_error": "In our tests on 150 semiconductors to which it gave 1 to 4 eV, HSE06 missed the measured gap by 0.3 eV on average, and was up to about 1 eV too narrow in ionic ones."}, "notes": ["Coordinates of k are in the reciprocal axes of the conventional cell.", "The remaining notes are on the crystal's structure and ground state.", "The crystal's relaxation began in space group Pca2_1 with 16 atoms in the primitive cell, and ended within 0.03 Å of the higher symmetry of space group Pbcm."], "structure": {"cell": {"a": 8.786, "b": 6.727, "c": 5.109}, "sites": [["Ca", "4d", 0.1149, 0.0765, 0.25], ["La", "4d", 0.3641, 0.5592, 0.25], ["O", "4d", 0.111, 0.4135, 0.25], ["N", "4d", 0.3663, 0.9185, 0.25]], "relaxed_in": "r²SCAN", "starting_structure": "a calculated one from the Open Quantum Materials Database"}, "values": {"band_gap_eV": 1.97, "gap_type": "direct", "valence_top_at": "zone-boundary point k = (0.5, 0, 0)", "conduction_bottom_at": "zone-boundary point k = (0.5, 0, 0)", "least_direct_gap_eV": 1.97, "band_gap_with_spin_orbit_eV": 1.96}, "ground_state": {"method": "r²SCAN", "program": "dft", "energy_above_hull_meV_per_atom": 106, "band_gap_eV": 1.26, "magnetic_order": "none"}, "notes_on_the_results": {"notes": ["The valence bands are as high at Γ, to within 0.01 eV.", "The gap with spin–orbit coupling is HSE06's, less the 0.01 eV that the coupling takes from the gap in r²SCAN on this structure."]}, "run_times": {"this_property": ["HSE06 single point with band energies (16 atoms, 64 k-points, bands at 1 k-point): 49 s on 16 vCPUs (Intel Xeon).", "r²SCAN+SOC single point with band energies (16 atoms, 36 k-points, with a search for the band edges over many further k-points): 14 s on 16 vCPUs (Intel Xeon).", "Together these used 17 vCPU-minutes.", "Of these, the runs added for a study of the band edges with spin–orbit coupling (methods run: r²SCAN+SOC) used 3.7 vCPU-minutes.", "A calculation may also rest on runs that weren't added for it."]}}